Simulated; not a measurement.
{"formula": "Ba3Y3ScSe8", "space_group": "R-3m", "property": "plasma frequency and Fermi velocity", "method": {"name": "r²SCAN+rVV10", "program": "The DFT code and BoltzTraP2 26.3.1", "known_error": "In our tests on 28 metals, its plasma frequencies missed the measured ones by 13% in the median and were mostly too high, most of all in the magnets Fe and FeSn, at 1.7 and 2.6 times the measured."}, "notes": ["BoltzTraP2 interpolated the bands from 146 irreducible k-points. The sums over the Fermi surface are at 300 K, without spin–orbit coupling. The plasma frequency is Drude's, unscreened. All electrons are taken to have one mean free path λ, which isn't calculated. Correlations that make electrons heavier are left out."], "structure": {"cell": {"a": 8.291, "c": 22.406}, "sites": [["Ba", "9d", 0.5, 0, 0.5], ["Y", "9e", 0.5, 0, 0], ["Sc", "3a", 0, 0, 0], ["Se", "6c", 0, 0, 0.2619], ["Se", "18h", 0.1625, 0.8375, 0.0689]], "relaxed_in": "r²SCAN+rVV10", "starting_structure": "a calculated one from the Alexandria database"}, "values": {"plasma_frequency_eV": 2.97, "rms_fermi_velocity_1e5_m_per_s": 6.04, "resistivity_times_mean_free_path_1e-16_ohm_m2": 33.9, "lowest_plasma_frequency_eV": 2.87, "highest_plasma_frequency_eV": 3.02, "resistivity_times_mean_free_path_along_best_axis_1e-16_ohm_m2": 33.6, "resistivity_times_mean_free_path_along_worst_axis_1e-16_ohm_m2": 34.3}, "ground_state": {"method": "r²SCAN+rVV10", "program": "dft", "energy_above_hull_meV_per_atom": 47, "magnetic_order": "none"}, "notes_on_the_results": {"notes": ["The plasma frequency is 3.02 eV in the ab plane and 2.87 along c, with a root mean square of 2.97. On their own k-mesh, these sums have 0.28 states per eV and atom at the Fermi level.", "The resistivity times λ is 33.6 × 10⁻¹⁶ Ω m² in the ab plane and 34.3 along c, with a harmonic mean of 33.9.", "The remaining notes are on the crystal's structure and ground state.", "The ground state's Fermi level lies about 0.9 eV above a gap of about 1.6 eV, with 2 electrons between them for every 15 atoms."]}, "run_times": {"this_property": ["r²SCAN+rVV10 single point with band energies, 5 runs (15 atoms, 100 k-points): from 11 s (bands at 32 k-points) to 74 s (bands at 320 k-points) on 16 vCPUs, summing to 3.3 min.", "BoltzTraP2, band interpolation and Boltzmann transport, 3 runs (15 atoms, 4 bands): from 2 s (146 irreducible k-points) to 3 s (55 irreducible k-points) on 4 vCPUs (AMD EPYC), summing to 8 s.", "Together these used 53 vCPU-minutes."]}}